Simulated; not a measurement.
{"formula": "NaMgNiIO6", "space_group": "P312", "property": "band gap", "method": {"name": "HSE06, without phonons or spin–orbit coupling, but for the values that name the coupling", "program": "dft", "known_error": "In our tests on 44 magnetic insulators of 3d metals, HSE06 missed the measured gap, mostly an edge of absorption, by 0.7 eV on average, and was usually too wide."}, "notes": ["Whether the gap is direct is judged in the zone of the magnetic cell, which is 4 times as large as the crystal's primitive cell and folds its bands.", "Excitations within a partly filled d shell can absorb light far below this gap.", "That is with the moments along c, and is only an estimate, since a magnet's band edges may be other states in the two methods.", "The remaining notes are on the crystal's structure and ground state.", "r²SCAN can choose the wrong magnetic order, or give one to a crystal that really has none."], "values": {"band_gap_eV": 3.8, "gap_type": "indirect, but nearly direct", "least_direct_gap_eV": 3.82, "band_gap_with_spin_orbit_eV": 3.79}, "structure": {"cell": {"a": 5.195, "c": 5.269}, "sites": [["Na", "1a", 0, 0, 0], ["Mg", "1c", "1/3", "2/3", 0], ["Ni", "1f", "2/3", "1/3", 0.5], ["I", "1d", "1/3", "2/3", 0.5], ["O", "6l", 0.0315, 0.3929, 0.282]], "relaxed_in": "r²SCAN", "starting_structure": "a calculated one from the Materials Project"}, "ground_state": {"method": "r²SCAN", "program": "dft", "energy_above_hull_meV_per_atom": 143, "band_gap_eV": 2.19, "band_gap_with_spin_orbit_eV": 2.17, "magnetic_order": "antiferromagnetic"}, "notes_on_the_results": {"notes": ["The gap with spin–orbit coupling is HSE06's, less the 0.01 eV that the coupling takes from the gap in r²SCAN on this structure.", "The remaining notes are on the crystal's structure and ground state.", "Another structure of this formula, one from the Materials Project in space group R3, lies 120 meV per atom below the crystal."]}, "run_times": {"this_property": ["HSE06 single point with band energies (40 atoms, 16 k-points, bands at 3 k-points, spin-polarised): 3.6 min on 32 vCPUs (Intel Xeon)."]}}